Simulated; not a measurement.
{"title": "A matched pair for the selective deposition of Ru: Ru(tmm)(CO)₃, with aniline as the inhibitor, on Ru(0001) and on crystalline HfO₂", "precursor": "Ru(tmm)(CO)₃ [tricarbonyl(trimethylenemethane)ruthenium]", "inhibitor": "aniline", "co-reactant": "H₂ [hydrogen]", "series": ["Selective deposition: Ru(tmm)(CO)₃ [tricarbonyl(trimethylenemethane)ruthenium], after aniline, on two surfaces. The first is bare Ru(0001), and the second is each member in turn"], "method": "Plane-wave PAW DFT, on periodic slabs. Learned potentials quenched any glass and proposed the poses and paths, and r²SCAN+rVV10 refined the lowest, so it gives the structures, bond lengths and charges. The other functionals' energies are single points on those structures, with hybrids only where the slab has a gap. A lower pose or path may exist, and only a few sorts of first reaction were searched. On a layer those were up to three sorts at what is left of the surface, and one attack on the inhibitor.", "known_errors": "Such calculations failed our test of whether they predict a measured selectivity. A kinetic rule, which we fixed beforehand, turned their energies into a call of growth on one surface, on the other, or with no selectivity. It was right for 22 of 50 published cases (44%), where always saying “no selectivity” is right for 25. Of the 25 selective cases it got 6 and had 3 backwards, and it called 9 of the other 25 selective. Where all the functionals agreed it was right for 19 of 38. On 24 further cases it got 11, as does that same guess. This tests the slabs, the energies and that rule together, and says nothing of any one energy's accuracy. The simpler comparisons of rates that are given here weren't tested themselves, and neither they nor the methods' agreement should be read as a forecast of whether or where a film grows. Each surface is one small, ideal patch, which is taken to stay as it is. A rate is that of the most reactive site that was found, however scarce, so a face with few such sites can seem as reactive as one with many. Steps, grain boundaries, dirt, later reactions, the precursor's decomposition in the gas and the growth of nuclei are left out, so a ratio of first steps' rates isn't a film's selectivity. This method's transition states missed our check against measurements: r²SCAN+rVV10 put 18 of 19, mostly of small molecules on silicon and metals, lower against the gas than experiments do, and was off by 0.38 eV on average (76% of their mean size, or 3.7 decades in a rate at 250 °C), and rev-vdW-DF2 by 0.30 eV (59%). A second check judged r²SCAN+rVV10's mean errors by pass marks that we fixed beforehand. Its measurements are mostly of small molecules, and its desorptions mostly of weakly bound ones, near 200 K. The 55 free-energy barriers to desorption from metals were 22% off, mostly too high, which passes, but is no better than guessing one value for all (rev-vdW-DF2 was 30% off, mostly too low, and misses). Without Au and Ag r²SCAN+rVV10's error is 32%, which would miss. The 31 on bare oxides and graphite were 18% off, which passes (rev-vdW-DF2 was 29% off, and misses). The 20 prefactors of desorption were 1.5 decades off, mostly too high, which only just passes, but is no better than guessing one value for all. The 16 free-energy barriers to a first reaction on metals were 26% off, mostly too low, which misses (rev-vdW-DF2 was 26% off, mostly too low, and misses). The 14 free-energy barriers to a layer's decomposition on metals were 51% off, mostly too high, which misses, and is no better than guessing one value for all (rev-vdW-DF2 was 50% off, and misses). The worst was four times too high, in a perfect layer that left its fragments no free site, and 3 more layers gave no value. The 10 chances that a precursor reacts at a collision were 4.2 decades off, too high in 8, which misses, and is no better than guessing one value for all (rev-vdW-DF2 was 4.0 decades off, too high in 8, and misses). About half of those references are our estimates from the dose that saturates a face, whereas the calculation is for its best site. The 12 chances that H₂ or CH₄ reacts at a collision with a metal were 1.6 decades off, too high in 12, which passes (rev-vdW-DF2 was 1.0 decades off, too high in 10, and passes). The 43 full layers' densities were 27% off, which misses. On metals the outcome was right for 42 of 43 molecules that react on heating, and 18 of 27 that leave whole, which misses. Another 5 of its slowest cases hadn't ended. No rate was checked for a precursor of Mo, Ru or Hf, on a native oxide, or for any precursor on a layer.", "definitions": "Energies are electronic ones, in eV, with no zero-point term. A binding energy, a top and a reaction energy count from the surface and the molecule apart, and are negative where they lie lower. A reaction's top is its highest saddle, or what stands in for one, and its products may lie higher still. Its barrier is that top above the whole molecule's bound state, as it's given. No barrier was searched between that state and the gas or a path's start, so the desorption barrier is taken as the binding's size. A reaction's values are those of the site where its path was followed, and its product may lie lower at another. A table of the fastest reaction's rates takes each method's own fastest at each temperature. But on a layer each reaction's way in from the gas was followed too, and gives the top where it's the harder step. A layer's loss counts from the intact layer, with any co-reactant apart. It's that of one of the better-held molecules, so a weaker one may go sooner, and the last ones later. A method that has no value for it is given r²SCAN+rVV10's in the fates. Those and the uptakes are a freshly dosed layer's, before any co-reactant. A star marks what is bound to the surface, and ·H a molecule or ligand that has taken up a hydrogen.", "rates": {"about": "Rates are by transition-state theory, from each named method's energies on r²SCAN+rVV10's structures, with a value for each temperature. The spread is the range of the methods' logarithms. rev-vdW-DF2 and optB88-vdW are close kin, so their agreement shows little. Gases are ideal, with their translation, rigid rotation, symmetry number and spin. Calculated vibrations are r²SCAN+rVV10's harmonic ones, of the whole molecule and of the surface's light atoms that it engages. A small imaginary one counts as real, and any under 50 cm⁻¹ is raised to that. Estimated vibrations come from a rule of ours, which turns a gas's rigid motions into soft vibrations and is fitted to calculated ones, so their prefactors are only typical ones. On 919 calculated states, most of them outside that fit, it misses the free energy's thermal part by 12% on average (about 13-fold in a rate at 280 °C), and by far more with bulky ligands, so it's shifted to match a like calculated state where there is one. For a bulky precursor that is bonded or reacting on an insulator's layer, that shift instead comes from fits of ours to how tightly its structure is held, made on about 4,000 calculated states. With each face left out in turn, they miss those states' thermal part by 5% on average (about threefold in a rate at 250 °C). They're less sure in the most crowded states, and at a top that is no saddle. On a conductor's layer the same fits are used, and are less sure, since they were made on insulators. They're corrected there by half of their mean miss on the clean face, for that precursor or else for others. Every site is taken to cover 0.2 nm², to match the calculated one, to ignore its neighbours and to trap each molecule that strikes it while it's empty. Desorption follows from that by detailed balance. “At once” marks a constant over kT/h, about 10¹³ s⁻¹, where this theory fails and no spread is given. A reaction's rate is how fast an unreacted site is converted for good, if that were its only reaction. A product can fall back until its by-product leaves, or until a further step uses it up, which is assumed to take a second. Only the time that a site spends unreacted is counted, so a rate can exceed that step's. A layer's group that leaves as a molecule counts as lost only once it's in the gas. An H atom that splits off an arriving molecule on a metal is assumed not to return. The rate includes the wait for a molecule, so it can't exceed the collisions, and methods that all reach that limit may still differ on the barrier. Tunnelling, other conformers and a weakly bound molecule's free gliding are left out, so the spread isn't the whole error. These are single steps on an ideal face, and not rates of growth.", "celsius": [150, 250, 350], "pressures_Pa": {"precursor": 10, "inhibitor": 100, "co-reactant": 100}}, "surfaces": {"Ru(0001)": {"is": "bare Ru(0001)", "work_function_eV": {"r²SCAN+rVV10": 5.15}}, "crystalline HfO₂": {"is": "hydroxylated monoclinic HfO₂(-111), with 2.3 terminal OH and 2.3 bridging OH per nm²", "note": "A terminal OH can lean over to bridge two Hf at almost no change of energy, so an adsorbate can move it. On the like face of ZrO₂ every OH is bridging.", "slab's_band_edges_from_the_vacuum_eV": {"r²SCAN+rVV10": {"highest_filled": -7.01, "lowest_empty": -2.15}, "HSE06-D3(BJ)": {"highest_filled": -7.74, "lowest_empty": -1.76}}}}, "precursor_on_the_clean_surfaces": {"Ru(0001)": {"cell": "1.01 nm², 64 atoms before the gas, 3×3 k-points and 540 eV", "doubts": ["Some of these results are doubtful; see the notes after them."], "whole_molecule": {"held_by": "10 bonds between its C and the face's Ru, 3 bonds between its Ru and the face's Ru and 1 bond between its O and the face's Ru", "shortest_distances_Å": {"its C to the face's Ru": 2.0, "its Ru to the face's Ru": 2.66, "its O to the face's Ru": 2.19}, "its_most_stretched_bond": "Ru–C, by 61%", "bader_charge_of_the_bound_molecule_e": -1.39, "binding_energy_eV": {"r²SCAN+rVV10": -4.17, "rev-vdW-DF2": -3.54, "optB88-vdW": -3.2, "spread": "0.97 eV (23%)"}, "vibrations": "calculated", "desorption": {"log10_prefactor_per_second_at_250_C": 18.9, "log10_rate_constant_per_second": {"r²SCAN+rVV10": [-32.3, -22.5, -15.8], "rev-vdW-DF2": [-24.7, -16.3, -10.7], "optB88-vdW": [-20.7, -13.1, -8.0], "spread": [11.6, 9.4, 7.8]}}}, "fastest_reaction_by_r²SCAN+rVV10_at_250_C": {"equation": "Ru(tmm)(CO)₃ → C₇H₅O₃Ru* + H*, by C–H scission", "doubts": ["Its top is the highest structure on the lowest way through all that DFT's search calculated, and may be no true saddle.", "Some of these results are doubtful; see the notes after them."], "sort": "scission of one of its C–H bonds", "lengths_at_its_top_Å": {"C–H, parting": 1.57}, "bader_charge_of_the_gas's_atoms_at_its_end_e": -1.74, "vibrations": "calculated", "log10_prefactor_per_second_at_250_C": 13.1, "notes_on_the_results": {"doubts": ["An approximate top stands in for its transition state, so its rate is rough."]}}, "other_reactions": [{"equation": "Ru(tmm)(CO)₃ → Ru(tmm)(CO)₂* + CO*", "doubts": ["Some of these results are doubtful; see the notes after them."], "notes_on_the_results": {"doubts": ["At 250 °C its product mostly falls back.", "Its top has no imaginary vibration among the atoms that were moved, so it's very flat, or needs more of the face to move.", "Its reaction energy is that of a lower form of the product, to which no way was calculated."]}}], "notes_on_the_results": {"doubts": ["The bound molecule has a bond far longer than in the gas (Ru–C, by 61%), so it's only loosely called whole. Its binding, and the barriers that count from it, are those of a molecule that has already opened or partly come apart."]}}, "crystalline HfO₂": {"cell": "1.31 nm², 126 atoms before the gas, 1×1 k-points and 540 eV", "whole_molecule": {"held_by": "2 bonds between its O and the face's Hf", "shortest_distances_Å": {"its O to the face's Hf": 2.55}, "bader_charge_of_the_bound_molecule_e": -0.01, "binding_energy_eV": {"r²SCAN+rVV10": -0.96, "rev-vdW-DF2": -0.66, "optB88-vdW": -0.9, "HSE06-D3(BJ)": -0.93, "ωB97M-V": -0.95, "spread": "0.30 eV (31%)"}, "vibrations": "calculated", "desorption": {"log10_prefactor_per_second_at_250_C": 17.8, "log10_rate_constant_per_second": {"r²SCAN+rVV10": [7.7, 9.6, 10.9], "rev-vdW-DF2": [11.2, 12.5, "at once"], "optB88-vdW": [8.4, 10.2, 11.4], "HSE06-D3(BJ)": [8.0, 9.9, 11.2], "ωB97M-V": [7.8, 9.7, 11.0], "spread": [3.5, 2.9, null]}}}, "fastest_reaction_by_r²SCAN+rVV10_at_250_C": {"equation": "Ru(tmm)(CO)₃ → RuC₇H₆O₃*, with new covalent bonds, and then H₂O leaves to the gas, having formed from the face's own OH groups", "doubts": ["Some of these results are doubtful; see the notes after them."], "sort": "a reaction in which the face's O–H bond parts", "lengths_at_its_top_Å": {"O–H, parting": 1.48, "C–O, forming": 1.97}, "reaction_energy_with_the_by_product_in_the_gas_eV": {"r²SCAN+rVV10": 0.04, "rev-vdW-DF2": 0.31, "optB88-vdW": 0.19, "HSE06-D3(BJ)": 0.03, "ωB97M-V": 0.24, "spread": "0.28 eV"}, "desorption_barrier_of_the_by_product_eV": {"r²SCAN+rVV10": 1.11, "rev-vdW-DF2": 0.94, "optB88-vdW": 1.0, "HSE06-D3(BJ)": 1.02, "ωB97M-V": 1.12, "spread": "0.18 eV (16%)"}, "vibrations": "calculated", "log10_prefactor_per_second_at_250_C": 11.7, "notes_on_the_results": {"doubts": ["Its by-product was taken away and the rest relaxed. A short scan of any bond that held it met nothing harder than the reaction itself, but no saddle was searched for, so the rate is an upper limit."]}}, "other_reactions": [{"equation": "O–H* + Ru(tmm)(CO)₃ → O–Ru(CO)₃(tmm·H)*", "doubts": ["Some of these results are doubtful; see the notes after them."], "notes_on_the_results": {"doubts": ["At 250 °C its product mostly falls back.", "Bonds changed as its surface was relaxed, so that may differ from its description.", "A neighbouring proton served, and at the path's end its group hasn't got the reacting group's own in return.", "A path with a saddle 0.30 eV lower was passed over, for its poorer product or its other stages."]}}, {"equation": "Ru(tmm)(CO)₃ → Ru(tmm)(CO)₂* + CO", "r²SCAN+rVV10": {"reaction_energy_with_the_by_product_in_the_gas_eV": 0.45}}]}}, "inhibitor_on_the_clean_surfaces": {"Ru(0001)": {"cell": "1.01 nm², 64 atoms before the gas, 3×3 k-points and 510 eV", "whole_molecule": {"held_by": "3 bonds between its C and the face's Ru and 1 bond between its N and the face's Ru", "shortest_distances_Å": {"its C to the face's Ru": 2.15, "its N to the face's Ru": 2.21}, "its_most_stretched_bond": "C–C, by 4%", "bader_charge_of_the_bound_molecule_e": -0.29, "binding_energy_eV": {"r²SCAN+rVV10": -3.48, "rev-vdW-DF2": -3.03, "optB88-vdW": -2.75, "spread": "0.73 eV (21%)"}, "vibrations": "calculated", "desorption": {"log10_prefactor_per_second_at_250_C": 19.0, "log10_rate_constant_per_second": {"r²SCAN+rVV10": [-22.2, -14.3, -8.9], "rev-vdW-DF2": [-16.8, -10.0, -5.3], "optB88-vdW": [-13.5, -7.2, -3.0], "spread": [8.7, 7.1, 5.9]}}}, "fastest_reaction_by_r²SCAN+rVV10_at_250_C": {"equation": "aniline → NHPh* + H*, by N–H scission", "doubts": ["Some of these results are doubtful; see the notes after them."], "sort": "scission of its N–H bond", "lengths_at_its_top_Å": {"N–H, parting": 1.45}, "bader_charge_of_the_gas's_atoms_at_its_end_e": -1.01, "reaction_energy_eV": {"r²SCAN+rVV10": -3.47, "rev-vdW-DF2": -3.03, "optB88-vdW": -2.73, "spread": "0.74 eV (21%)"}, "vibrations": "calculated and estimated", "log10_prefactor_per_second_at_250_C": 13.3, "notes_on_the_results": {"doubts": ["By r²SCAN+rVV10 at 250 °C its H could return within a second, so its rate holds only if that H is carried off.", "Its reaction energy is that of a lower form of the product, to which no way was calculated."]}}, "other_reactions": [{"equation": "aniline → C₆H₆N* + H*, by C–H scission", "r²SCAN+rVV10": {"reaction_energy_eV": -3.14}}]}, "crystalline HfO₂": {"cell": "1.31 nm², 126 atoms before the gas, 1×1 k-points and 540 eV", "whole_molecule": {"held_by": "1 bond between its N and the face's Hf and 1 hydrogen bond between its H and the face's O", "shortest_distances_Å": {"its N to the face's Hf": 2.41, "its H to the face's O": 1.93}, "bader_charge_of_the_bound_molecule_e": 0.06, "binding_energy_eV": {"r²SCAN+rVV10": -1.69, "rev-vdW-DF2": -1.47, "optB88-vdW": -1.66, "HSE06-D3(BJ)": -1.76, "ωB97M-V": -1.82, "spread": "0.35 eV (21%)"}, "vibrations": "calculated", "desorption": {"log10_prefactor_per_second_at_250_C": 18.1, "log10_rate_constant_per_second": {"r²SCAN+rVV10": [-0.6, 3.0, 5.4], "rev-vdW-DF2": [2.0, 5.1, 7.1], "optB88-vdW": [-0.2, 3.3, 5.7], "HSE06-D3(BJ)": [-1.4, 2.3, 4.8], "ωB97M-V": [-2.1, 1.7, 4.3], "spread": [4.1, 3.4, 2.8]}}}, "fastest_reaction_by_r²SCAN+rVV10_at_250_C": {"equation": "OH* + aniline → NHPh* + H₂O", "doubts": ["Some of these results are doubtful; see the notes after them."], "sort": "condensation of its N–H with the face's O–H group", "lengths_at_its_top_Å": {"N–H, parting": 1.66, "H–O, forming": 1.06, "Hf–N, forming": 2.27}, "reaction_energy_with_the_by_product_in_the_gas_eV": {"r²SCAN+rVV10": 0.19, "rev-vdW-DF2": 0.25, "optB88-vdW": 0.17, "HSE06-D3(BJ)": 0.02, "ωB97M-V": 0.16, "spread": "0.23 eV (121%)"}, "desorption_barrier_of_the_by_product_eV": {"r²SCAN+rVV10": 1.19, "rev-vdW-DF2": 1.03, "optB88-vdW": 1.07, "HSE06-D3(BJ)": 1.09, "ωB97M-V": 1.12, "spread": "0.16 eV (13%)"}, "vibrations": "calculated and estimated", "log10_prefactor_per_second_at_250_C": 13.8, "notes_on_the_results": {"doubts": ["Its top has no imaginary vibration among the atoms that were moved, so it's very flat, or needs more of the face to move.", "A path with a saddle 0.26 eV lower was passed over, for its poorer product or its other stages."]}}, "other_reactions": [{"equation": "aniline → NHPh* + H*, by N–H scission", "doubts": ["Some of these results are doubtful; see the notes after them."], "r²SCAN+rVV10": {"reaction_energy_eV": -0.99}, "notes_on_the_results": {"doubts": ["At 250 °C its product mostly falls back.", "Bonds changed as its surface was relaxed, so that may differ from its description.", "Its reaction energy is that of a lower form of the product, to which no way was calculated."]}}]}}, "inhibitor_layers": {"Ru(0001)": {"form": "a layer of C₆H₆N from aniline, held by N–Ru and C–Ru bonds (aniline → C₆H₆N* + ½ H₂)", "molecules_in_the_cell": 3, "molecules_per_nm2": 1.9, "height_Å": 2.6, "bonds_to_the_face": {"N–Ru": {"for_each_molecule": 1.0, "mean_Å": 2.14}, "C–Ru": {"for_each_molecule": 4.7, "mean_Å": 2.28}}, "share_of_the_face_hidden_from_above": 0.74, "widest_opening_from_above_Å": 3.6, "widest_opening_with_one_missing_Å": 6.8, "energy_of_adding_the_first_eV": {"r²SCAN+rVV10": -2.85, "rev-vdW-DF2": -2.47, "optB88-vdW": -2.26, "spread": "0.59 eV (21%)"}, "loss_by_H₂": {"equation": "C₆H₆N* + H₂ → aniline + H*", "doubts": ["Some of these results are doubtful; see the notes after them."], "note": "In r²SCAN+rVV10 its top is crossed far faster than this, and the rate is set by the escape of what leaves.", "reaction_energy_with_the_by_product_adsorbed_eV": {"rev-vdW-DF2": -0.86, "optB88-vdW": -0.77}, "reaction_energy_with_the_by_product_in_the_gas_eV": {"r²SCAN+rVV10": 1.84, "rev-vdW-DF2": 1.58, "optB88-vdW": 1.45, "spread": "0.39 eV (21%)"}, "vibrations": "calculated", "log10_rate_per_molecule_per_second": {"r²SCAN+rVV10": [-14.5, -9.3, -6.3], "rev-vdW-DF2": [-10.7, -6.8, -4.2], "optB88-vdW": [-9.2, -5.6, -3.2], "spread": [5.3, 3.7, 3.1]}, "notes_on_the_results": {"doubts": ["The layer is crowded, in that its weakest molecule gains 0.5 eV less than a lone one in r²SCAN+rVV10. Any one molecule's loss can relieve that, so a fast loss may only thin the layer."]}}}, "crystalline HfO₂": {"form": "a layer of C₆H₆N from aniline, held by N–Hf bonds, in place of some of the face's OH (aniline + OH* → C₆H₆N* + H₂O)", "molecules_in_the_cell": 6, "molecules_per_nm2": 4.6, "height_Å": 4.6, "bonds_to_the_face": {"N–Hf": {"for_each_molecule": 1.5, "mean_Å": 2.23}}, "hydrogen_bonds": {"its N–H to the face's O": {"for_each_molecule": 0.5, "mean_Å": 2.3}}, "share_of_the_face_hidden_from_above": 0.99, "widest_opening_from_above_Å": 0.2, "widest_opening_with_one_missing_Å": 1.9, "energy_of_adding_the_first_eV": {"r²SCAN+rVV10": 0.13, "rev-vdW-DF2": 0.24, "optB88-vdW": 0.12, "HSE06-D3(BJ)": -0.04, "ωB97M-V": 0.02, "spread": "0.28 eV (215%)"}, "notes_on_the_results": {"doubts": ["At 200 °C, with the inhibitor at 100 Pa and what it gives off at 0.1 Pa, this layer's free energy is about 1.2 eV a cell above that of a layer of 3 molecules, by r²SCAN+rVV10 and a lone molecule's thermal terms. So it would fill only with more of the inhibitor, or less of that gas."]}}}, "precursor_on_a_full_layer": {"Ru(0001)": {"cell": "1.57 nm², with 139 atoms in the slab and its layer, 2×2 k-points and a cutoff of 540 eV", "not_searched": ["No further reaction was searched, since in the learned potential the precursor reacts freely with the face itself."], "whole_molecule": {"held_by": "bonding of its C to the face's Ru, bonding of its Ru to the face's Ru, bonding of its O to the face's Ru and hydrogen bonding of its O to an inhibitor's H", "shortest_distances_Å": {"its C to the face's Ru": 1.94}, "height_of_its_Ru_above_the_undisturbed_layer's_highest_heavy_atom_Å": 0.1, "bader_charge_of_the_bound_molecule_e": -1.5, "binding_energy_eV": {"r²SCAN+rVV10": -3.82, "rev-vdW-DF2": -3.33, "optB88-vdW": -3.19, "spread": "0.63 eV (16%)"}, "vibrations": "estimated", "desorption": {"log10_prefactor_per_second_at_250_C": 20.4, "log10_rate_constant_per_second": {"r²SCAN+rVV10": [-24.7, -16.1, -10.2], "rev-vdW-DF2": [-18.9, -11.3, -6.3], "optB88-vdW": [-17.1, -9.9, -5.1], "spread": [7.6, 6.2, 5.1]}}}, "fastest_reaction_by_r²SCAN+rVV10_at_250_C": {"equation": "Ru(tmm)(CO)₃ → Ru(tmm)(CO)₂* + CO*", "doubts": ["Some of these results are doubtful; see the notes after them."], "sort": "scission of its Ru–CO bond", "lengths_at_its_top_Å": {"Ru–C, parting": 2.75}, "reaction_energy_eV": {"r²SCAN+rVV10": -4.05, "rev-vdW-DF2": -3.57, "optB88-vdW": -3.37, "spread": "0.68 eV (17%)"}, "vibrations": "estimated", "log10_prefactor_per_second_at_250_C": 12.9, "notes_on_the_results": {"doubts": ["By r²SCAN+rVV10 at 250 °C its product mostly falls back, so its rate rests on the assumed further step, and would be higher if that is quicker."]}}}, "crystalline HfO₂": {"note": "These take the layer as given, though r²SCAN+rVV10 doesn't show it to stay at 150 °C.", "cell": "1.31 nm², with 192 atoms in the slab and its layer, 1×1 k-points and a cutoff of 540 eV", "not_searched": ["The layer leaves no site for a reaction in which the face's O–H bond parts.", "The clean face's reaction O–H* + Ru(tmm)(CO)₃ → O–Ru(CO)₃(tmm·H)* wasn't searched here."], "whole_molecule": {"held_by": "no bond or hydrogen bond, going by distances", "shortest_distances_Å": {"its H to an inhibitor's H": 2.23}, "height_of_its_Ru_above_the_undisturbed_layer's_highest_heavy_atom_Å": 3.6, "bader_charge_of_the_bound_molecule_e": -0.01, "binding_energy_eV": {"r²SCAN+rVV10": -0.46, "rev-vdW-DF2": -0.38, "optB88-vdW": -0.57, "HSE06-D3(BJ)": -0.47, "ωB97M-V": -0.51, "spread": "0.19 eV (41%)"}, "vibrations": "estimated", "desorption": {"log10_rate_constant_per_second": {"r²SCAN+rVV10": ["at once", "at once", "at once"], "rev-vdW-DF2": ["at once", "at once", "at once"], "optB88-vdW": [12.1, "at once", "at once"], "HSE06-D3(BJ)": ["at once", "at once", "at once"], "ωB97M-V": [12.8, "at once", "at once"]}}}}}, "precursor_on_a_layer_with_one_molecule_missing": {"Ru(0001)": {"cell": "1.57 nm², with 126 atoms in the slab and its layer, 2×2 k-points and a cutoff of 540 eV", "not_searched": ["No further reaction was searched, since in the learned potential the precursor reacts freely with the face itself."], "whole_molecule": {"held_by": "bonding of its C to the face's Ru, bonding of its Ru to the face's Ru and bonding of its O to the face's Ru", "shortest_distances_Å": {"its C to the face's Ru": 1.94}, "height_of_its_Ru_above_the_undisturbed_layer's_highest_heavy_atom_Å": 0.1, "bader_charge_of_the_bound_molecule_e": -1.24, "binding_energy_eV": {"r²SCAN+rVV10": -4.12, "rev-vdW-DF2": -3.48, "optB88-vdW": -3.31, "spread": "0.81 eV (20%)"}, "vibrations": "estimated", "desorption": {"log10_prefactor_per_second_at_250_C": 18.9, "log10_rate_constant_per_second": {"r²SCAN+rVV10": [-30.0, -20.6, -14.3], "rev-vdW-DF2": [-22.3, -14.4, -9.1], "optB88-vdW": [-20.3, -12.8, -7.7], "spread": [9.7, 7.8, 6.6]}}}, "fastest_reaction_by_r²SCAN+rVV10_at_250_C": {"equation": "Ru(tmm)(CO)₃ → Ru(tmm)(CO)₂* + CO*", "doubts": ["Some of these results are doubtful; see the notes after them."], "sort": "scission of its Ru–CO bond", "lengths_at_its_top_Å": {"Ru–C, parting": 2.36}, "reaction_energy_eV": {"r²SCAN+rVV10": -4.14, "rev-vdW-DF2": -3.57, "optB88-vdW": -3.38, "spread": "0.76 eV (18%)"}, "vibrations": "estimated", "log10_prefactor_per_second_at_250_C": 12.9, "notes_on_the_results": {"doubts": ["By r²SCAN+rVV10 at 250 °C its product mostly falls back, so its rate rests on the assumed further step, and would be higher if that is quicker, as when its parts move apart on the metal or one of them desorbs."]}}}, "crystalline HfO₂": {"note": "These take the layer as given, though r²SCAN+rVV10 doesn't show it to stay at 150 °C.", "cell": "1.31 nm², with 181 atoms in the slab and its layer, 1×1 k-points and a cutoff of 540 eV", "doubts": ["Some of these results are doubtful; see the notes after them."], "not_searched": ["The clean face's reaction O–H* + Ru(tmm)(CO)₃ → O–Ru(CO)₃(tmm·H)* wasn't searched here."], "whole_molecule": {"held_by": "no bond or hydrogen bond, going by distances", "shortest_distances_Å": {"its Ru to an inhibitor's H": 3.18}, "height_of_its_Ru_above_the_undisturbed_layer's_highest_heavy_atom_Å": 2.0, "bader_charge_of_the_bound_molecule_e": -0.02, "binding_energy_eV": {"r²SCAN+rVV10": -0.57, "rev-vdW-DF2": -0.45, "optB88-vdW": -0.72, "HSE06-D3(BJ)": -0.59, "spread": "0.27 eV (47%)"}, "vibrations": "estimated", "desorption": {"log10_rate_constant_per_second": {"r²SCAN+rVV10": [12.1, "at once", "at once"], "rev-vdW-DF2": ["at once", "at once", "at once"], "optB88-vdW": [10.3, 11.7, 12.6], "HSE06-D3(BJ)": [11.9, 13.0, "at once"]}}}, "fastest_reaction_by_r²SCAN+rVV10_at_250_C": {"equation": "Ru(tmm)(CO)₃ → RuC₇H₆O₃*, with new covalent bonds", "doubts": ["Some of these results are doubtful; see the notes after them."], "sort": "a reaction in which the face's O–H bond parts", "lengths_at_its_top_Å": {"O–H, parting": 1.81, "C–O, forming": 1.94}, "reaction_energy_eV": {"r²SCAN+rVV10": 0.04, "rev-vdW-DF2": 0.42, "optB88-vdW": 0.12, "HSE06-D3(BJ)": 0.15, "spread": "0.38 eV"}, "vibrations": "estimated", "log10_prefactor_per_second_at_250_C": 11.1, "notes_on_the_results": {"doubts": ["By r²SCAN+rVV10 at 250 °C its product mostly falls back, so its rate rests on the assumed further step, and would be higher if that is quicker.", "Other bonds changed too, or an inhibitor was pushed up, and the energies include that."]}}, "notes_on_the_results": {"doubts": ["D3's coefficients for Ru switch near these structures, by a step of about 0.16 eV for each such atom, so HSE06-D3(BJ)'s values are less sure."]}}}, "comparison": {"about": "These are calculated steps on ideal slabs, and no forecast of whether or where a film grows, even where the methods agree. A rule that we built on such steps called 22 of 50 published cases of selective deposition rightly (44%), where always saying “no selectivity” gets 25. What follows comes from the same states as the rates above. The precursor's uptake is how often an empty site gains it for at least a second. Where the bound molecule stays that long, every collision is assumed to count, less any that a calculated saddle before that state turns back. Otherwise it's the collisions times the chance of its likeliest reaction that leaves its central atom there. It has a range where a product can fall back or carry that atom off, or where the whole molecule, if it ignored its neighbours, would fill most sites but leaves within a second, as the further step that uses that state up takes a second or no time. Where r²SCAN+rVV10 has a by-product leave within that second, its calculated exit is the further step, and gives no range. By our own criterion the inhibitor stays where a lone molecule takes the layer's form within 100 s at 100 Pa, and then can't return to the gas within a second. A form that loses an H to a metal, or an acidic one to a bare metallic nitride's N or a metal's adsorbed O (whose hop to the metal is assumed), stays instead unless it's over 0.2 eV uphill in free energy, with that H adsorbed or gone as H₂ at 0.1 Pa, and always where we lack the H's energy. The layer is then taken to be complete, unless heat removes one of its molecules, or takes one over the top of a scission on a metal (other than a β hydrogen's), within a second, which may only thin it, and the precursor then has no rate. Nor has it where a form that wouldn't last crosses such a top, or loses one of two fragments other than H, sooner than it returns to the gas. Otherwise, where no form stays the surface is taken to be clean, though a few molecules may still break there, and where only another form does, whose layer wasn't calculated, the precursor has no rate. A layer is full by our own cut-off on what a further molecule gains, and a missing molecule's site is as it was before the inhibitor came. Further bonds, cross-links and reactions of a molecule's leftover ligands are left out, and only a few sorts of loss were searched. A form that has given off a by-product is assumed not to return, though on a hydroxylated oxide it might, by taking a neighbouring OH's proton.", "the_inhibitor's_fate": {"Ru(0001)": {"note": "These leave out its decomposition, which has no calculated rate.", "r²SCAN+rVV10": ["stays unless it decomposes", "stays unless it decomposes", "stays unless it decomposes"], "rev-vdW-DF2": ["stays unless it decomposes", "stays unless it decomposes", "stays unless it decomposes"], "optB88-vdW": ["stays unless it decomposes", "stays unless it decomposes", "stays unless it decomposes"]}, "crystalline HfO₂": {"note": "These leave out its decomposition, which has no calculated rate.", "r²SCAN+rVV10": ["stays in another form", "stays but may not fill its layer", "stays but may not fill its layer"], "rev-vdW-DF2": ["reacts too slowly to stay", "stays but may not fill its layer", "stays but may not fill its layer"], "optB88-vdW": ["stays in another form", "stays but may not fill its layer", "stays but may not fill its layer"], "HSE06-D3(BJ)": ["stays in another form", "stays but may not fill its layer", "stays but may not fill its layer"], "ωB97M-V": ["stays in another form", "stays but may not fill its layer", "stays but may not fill its layer"]}}, "log10_of_the_precursor's_uptake_on_Ru(0001)_over_that_on_crystalline HfO₂": {"without the inhibitor": {"r²SCAN+rVV10": [4.0, 4.2, 4.4], "rev-vdW-DF2": [7.4, 7.0, 6.8], "optB88-vdW": [5.6, 5.3, 5.2], "spread": [3.4, 2.8, 2.4]}}, "at_250_C": {"the inhibitor": "By r²SCAN+rVV10, on Ru(0001) the inhibitor stays unless it decomposes, and on crystalline HfO₂ it stays but may not fill its layer. On Ru(0001) one more molecule would still lower the free energy, by about 0.2 eV, so a real layer may be denser, and may block better. On Ru(0001) no rate is given for the layer's loss by heat. On crystalline HfO₂ the full layer's free energy is about 1.2 eV a cell above that of 3 of its 6 molecules, with its by-product at 0.1 Pa, so it may not fill. On crystalline HfO₂ no rate is given for the layer's loss by heat or H₂. The film's own surface is like Ru(0001), so in this model further doses of the inhibitor would fare on the film as they do there.", "without the inhibitor": "By r²SCAN+rVV10, on Ru(0001) the precursor binds by 4.2 eV and stays, and is assumed to be taken up at every collision, which is an upper limit, as any barrier on its way in is left out. On Ru(0001) its bound state already has a bond far longer than in the gas, and so is partly reacted. On crystalline HfO₂ the precursor is taken up by reacting (Ru(tmm)(CO)₃ → RuC₇H₆O₃*, with new covalent bonds, and then H₂O leaves to the gas, having formed from the face's own OH groups), at about 10^0 s⁻¹. On crystalline HfO₂ part of that reaction's way has no calculated top, so the rate may be too high. Its calculated uptake is at least tenfold faster on Ru(0001) by all 3 methods."}}, "run_times": {"about": "Measured hours of all the calculations that this pair draws on, most of which other records share. A card is a GPU.", "programs": ["dft", "dft", "PET-MAD-S 1.6.0", "dft-python", "simple-dftd3 1.7"], "r²SCAN+rVV10": {"core_hours": 1521.26}, "rev-vdW-DF2": {"core_hours": 167.27}, "optB88-vdW": {"core_hours": 174.5}, "HSE06-D3(BJ)": {"core_hours": 259.49}, "ωB97M-V": {"core_hours": 619.57, "card_hours": 0.01}, "searches, and other runs": {"core_hours": 548.21, "card_hours": 0.33}}}